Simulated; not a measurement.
{"formula": "Ir2S3", "space_group": "Pbcn", "property": "core-level binding energy in X-ray photoemission", "of": {"line": "Ir 4f7/2"}, "method": {"name": "HSE06 without the valence electrons' spin–orbit coupling, with a core electron taken out of one atom in a supercell of 40 atoms, and the valence electrons relaxed (ΔSCF)", "program": "dft", "known_error": "In our tests without moments, this calculation in HSE06 put 15 measured lines of elements past Ti too low by 0.4 to 2.8 eV, so only differences between one element's crystals should be set against measurements."}, "notes": ["The hole leaves the supercell charged. The DFT code adds 0.15 eV for its periodic images, with the electrons' permittivity of 15.3 to 17.3 that it gives in r²SCAN.", "Counted from the valence band's top, an energy tells as much of that top as of the atom's charge, and a spectrum that is counted from the Fermi level would lie higher.", "The energies are the calculation's own, with no measured line to set their scale. In the supercell, the DFT code's search for a lower state of the electrons was off. Satellites, vibrations and surfaces are left out."], "structure": {"cell": {"a": 8.502, "b": 6.027, "c": 6.167}, "sites": [["Ir", "8d", 0.1078, 0.2493, 0.0297], ["S", "4c", 0, 0.5452, 0.25], ["S", "8d", 0.1502, 0.1093, 0.391]], "relaxed_in": "r²SCAN", "starting_structure": "a calculated one from the Materials Project"}, "values": {"binding_energy_from_the_valence_band_top_eV": 60.09, "counted_from": "the valence band's top"}, "ground_state": {"method": "r²SCAN", "program": "dft", "energy_above_hull_meV_per_atom": 0, "magnetic_order": "none"}, "notes_on_the_results": {"notes": ["The same calculation in plain r²SCAN gives 61.15 eV. Part of that difference is the core's own, and alike in all of the element's crystals.", "The remaining notes are on the crystal's structure and ground state.", "At its size, the gap in r²SCAN is typically 20 to 40% too narrow, by our tests, and can be under half the real one."]}, "run_times": {"this_property": ["HSE06 single point (20 atoms, 32 k-points): 30 s on 16 vCPUs (AMD EPYC).", "r²SCAN DFPT permittivity and Born charges with their ground state (20 atoms, 96 k-points, further k-points of its own for the field's response): 71 s on 16 vCPUs (AMD EPYC).", "pydefect, image-charge correction: 1 s on 4 vCPUs (Intel Xeon).", "HSE06 ΔSCF core-level binding energy from a ground state and a spin-polarised core-hole run (40 atoms, 16 k-points): 17 min on 32 vCPUs (AMD EPYC).", "r²SCAN single point (20 atoms, 32 k-points): 5 s on 4 vCPUs (AMD EPYC).", "r²SCAN ΔSCF core-level binding energy from a ground state and a spin-polarised core-hole run (40 atoms, 16 k-points): 72 s on 16 vCPUs (AMD EPYC).", "Together these used 9.9 vCPU-hours."]}}